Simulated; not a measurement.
{"formula": "NiPt3", "space_group": "Pnma", "property": "plasma frequency and Fermi velocity", "method": {"name": "r²SCAN", "program": "The DFT code and BoltzTraP2 26.3.1", "known_error": "In our tests on 28 metals, its plasma frequencies missed the measured ones by 13% in the median and were mostly too high, most of all in the magnets Fe and FeSn, at 1.7 and 2.6 times the measured."}, "notes": ["BoltzTraP2 interpolated the bands from 2700 irreducible k-points. The sums over the Fermi surface are at 300 K, without spin–orbit coupling. The plasma frequency is Drude's, unscreened. All electrons are taken to have one mean free path λ, which isn't calculated. Correlations that make electrons heavier are left out.", "These are the figures of the magnetic order that is given, and can change much with that order.", "The remaining notes are on the crystal's structure and ground state.", "r²SCAN can give a metal moments that are too large, or that the real one lacks, and can choose the wrong order."], "structure": {"cell": {"a": 4.74, "b": 8.988, "c": 5.428}, "sites": [["Ni", "4c", 0.0926, 0.25, 0.1147], ["Pt", "4c", 0.082, 0.25, 0.6097], ["Pt", "8d", 0.2461, 0.5029, 0.8714]], "relaxed_in": "r²SCAN", "starting_structure": "a calculated one from the Alexandria database"}, "values": {"plasma_frequency_eV": 4.61, "rms_fermi_velocity_1e5_m_per_s": 3.54, "resistivity_times_mean_free_path_1e-16_ohm_m2": 10.2, "lowest_plasma_frequency_eV": 3.76, "highest_plasma_frequency_eV": 5.21, "resistivity_times_mean_free_path_along_best_axis_1e-16_ohm_m2": 7.99, "resistivity_times_mean_free_path_along_worst_axis_1e-16_ohm_m2": 13.6, "spin_polarisation_of_current_percent": 39}, "ground_state": {"method": "r²SCAN", "program": "dft", "energy_above_hull_meV_per_atom": 56, "magnetic_order": "ferromagnetic"}, "notes_on_the_results": {"notes": ["The plasma frequency is 5.21 eV along c, 4.75 along a and 3.76 along b, with a root mean square of 4.61.", "The resistivity times λ is 7.99 × 10⁻¹⁶ Ω m² along c, 10.6 along a and 13.6 along b, with a harmonic mean of 10.2.", "The mean plasma frequency is 3.85 eV for the majority spin and 2.54 eV for the minority spin, which add in squares. In these sums the two spins have 0.27 and 0.68 states per eV and atom, with root-mean-square velocities of 5.55 and 2.30 × 10⁵ m/s. With one relaxation time, the current's spin polarisation is 39%, in favour of the majority spin.", "The remaining notes are on the crystal's structure and ground state.", "Another structure of this formula, one built by analogy with a form of CoPt₃, in space group R-3m, lies 53 meV per atom below the crystal."]}, "run_times": {"this_property": ["r²SCAN single point with band energies, 26 runs (16 atoms, 392 k-points, spin-polarised): from 40 s (bands at 261 k-points) to 2.4 min (bands at 160 k-points) on 16 vCPUs, summing to 30 min.", "BoltzTraP2, band interpolation and Boltzmann transport, 5 runs (16 atoms): from 18 s (31 bands, 69 irreducible k-points) to 69 s (34 bands, 2,700 irreducible k-points) on 4 vCPUs (Intel Xeon), summing to 2.7 min.", "Together these used 8.3 vCPU-hours."]}}